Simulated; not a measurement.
{"formula": "Rb2PaOCl5", "space_group": "I4mm", "property": "refractive index and optical absorption", "method": {"name": "r²SCAN+rVV10 by independent particles, moved to HSE06's gap, without excitons, local fields, phonons or spin–orbit coupling", "program": "dft", "known_error": "In our tests on 54 crystals with direct gaps over 1.2 eV, it missed the refractive index measured below the gap by 3% on average, while Abbe numbers were about a quarter too high, and absorption near the edge was often only half the measured."}, "notes": ["If p, d or f levels of Pa form a band edge, spin–orbit coupling mixes them, which can brighten a weak or forbidden transition, though not one that parity forbids. r²SCAN+rVV10 misplaces the f levels of Pa, so the transitions from or to them are unreliable.", "The onsets share the error of HSE06's gap. In our three tests on gaps that end in an empty f level, HSE06 without spin–orbit coupling lay 0 to 1.1 eV above the measured optical gap.", "Coordinates of k are in the reciprocal axes of the conventional cell.", "The remaining notes are on the crystal's structure and ground state.", "Few compounds of Pa have been made, so a missing competing phase is likelier than usual.", "Where empty 5f levels set the gap, that in r²SCAN+rVV10 can be far narrower than a hybrid functional's, and we haven't tested it against measurement.", "With spin–orbit coupling a gap in r²SCAN+rVV10 is usually too narrow, so it needn't be nearer the real one than the gap without."], "caution": "Some of these results are doubtful; see the notes after them.", "structure": {"cell": {"a": 7.341, "c": 9.705}, "sites": [["Rb", "4b", 0, 0.5, 0], ["Pa", "2a", 0, 0, 0.2362], ["O", "2a", 0, 0, 0.0467], ["Cl", "2a", 0, 0, 0.5042], ["Cl", "8c", 0.2554, 0.2554, 0.2538]], "relaxed_in": "r²SCAN+rVV10", "starting_structure": "a calculated one from the Alexandria database"}, "values": {"refractive_index_at_long_wavelengths": 1.69, "electronic_permittivity": 2.87, "refractive_index_at_589_nm": 1.72, "refractive_index_at_589_nm_by_polarisation": {"across c": 1.71, "along c": 1.73}, "birefringence_at_long_wavelengths": 0.016, "birefringence_at_589_nm": 0.014, "abbe_number": 41, "onset_of_direct_absorption_at_1_per_μm_eV": 5.41, "onset_above_band_gap_eV": 0.22, "onset_of_direct_absorption_at_10_per_μm_eV": 5.77, "direct_absorption_at_589_nm_per_μm": 0, "efficiency_of_an_ideal_solar_cell_0.5_μm_thick_by_direct_absorption_percent": 0.0}, "ground_state": {"method": "r²SCAN+rVV10", "program": "dft", "energy_above_hull_meV_per_atom": 47, "magnetic_order": "none"}, "notes_on_the_results": {"notes": ["Every transition is moved up by 1.56 eV, which makes the least direct gap 5.19 eV, as in HSE06. That is also its band gap.", "The transition across r²SCAN+rVV10's least direct gap, at a point near k = (0.17, 0.17, 1), is forbidden or nearly so: its Kane energy 2|p|²/m is under 0.01 eV. The first transition at that point whose mean Kane energy is 1 eV or more lies 2.14 eV higher.", "The polarisations' onsets lie close together: their spread, from where one reaches 1 per μm to where all do, is 0.03 eV.", "Up to 12 eV, the mean ε₂, smoothed by 0.1 eV, has 5 peaks, of which the lowest in energy and the most prominent are 1.7 at 6.1 eV, 2.3 at 8.3 eV, 2.0 at 9.5 eV and 4.3 at 10.7 eV.", "Spin–orbit coupling, which is left out, narrows the least direct gap by 0.25 eV, and may move the onsets by as much."]}, "run_times": {"this_property": ["HSE06 single point with band energies (9 atoms, 3×3×3 k-mesh, bands at 6 k-points): 56 s on 16 vCPUs (Intel Xeon).", "r²SCAN+rVV10 single point with independent-particle optics (9 atoms, 75 k-points, 95 bands, k·p interpolation between the k-points): 60 s on 4 vCPUs (Intel Xeon).", "r²SCAN+rVV10 single point with independent-particle optics (9 atoms, 75 k-points, 1 k-point for the optics, 35 empty bands): 24 s on 4 vCPUs (AMD EPYC).", "Together these used 21 vCPU-minutes."]}}